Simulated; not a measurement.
{"film": "amorphous In–Ga–Zn oxide (In:Ga:Zn = 2:3:1)", "defect": "one added H", "series": "Added H atoms in amorphous In–Ga–Zn oxide (In:Ga:Zn = 2:3:1), from site to site", "method": "Plane-wave PAW DFT in our DFT code, at the one k-point (¼, ¼, ¼) and at the film's own fixed lattice. r²SCAN found the structures, with the middle of a smooth cutoff at 330 eV in the searches and then at 540 eV. HSE06, DD-PBE0 and HISS are single points at those structures, at 510 eV. DD-PBE0 has 1/ε∞ = 0.282 of exact exchange, by the film's calculated ε∞, and HISS is a double range-separated hybrid. An even number of electrons was relaxed without spin, and then tested for a lower magnetic state in r²SCAN, but in the hybrids only at saddles with a narrow gap. \"HSE06, relaxed\" is no single point, but has each structure converged again in HSE06. At each charge DFT relaxed starting structures about the site, and for a full shell that stayed there a learned potential proposed more. The lowest form at the site was taken, which needn't be the lowest in the cell. Where hops were searched, it then settled, step by step, into any lower minimum that it reaches with its electrons kept, either over less than 0.2 eV or, if that minimum is no hop away, by a way no higher than its lowest hop. Values are for the settled form unless they say otherwise. H was searched throughout one sphere, of radius 3.5 Å about an O, so its forms lie at different places. At +1 it's a hydroxyl. At −1 it was searched as H⁻ on metal, and separately as a hydroxyl beside two electrons that metals trap within 4.2 Å of the H, and a level takes the lower of those in each method unless it says otherwise. That second search mostly began by drawing two metals together as the O between them made way. It had no learned potential, hops or settling, so how fast its form arises is unknown, and charge 0 wasn't started from it. A formation energy has the Fermi level at the conduction edge, counts O from ½O₂ and H from ½H₂ at rest, and has Kumagai and Oba's correction for a charge's images. A level (q/q′) is the Fermi level at which those charges tie. Levels are counted from the same method's conduction edge in the perfect cell, with its atoms at rest, so a negative one is in the gap and a positive one in the band. That edge is at Γ, from a 2×2×2 mesh. Electrons that spread over more than a quarter of the atoms are the band's, and give no value. Atoms' shares and charges, lengths and harmonic wavenumbers are r²SCAN's. A free energy adds the ideal gas and three modes for each atom that comes or goes, and no other change in the film's vibrations or edges. To see whether the glass itself had relaxed, each full shell's form was undone, with any missing O put back in the best of up to 25 holes. A form one hop away wasn't, and may include such a gain. It's the end of one of the lowest few hops, and others may end lower. In, Ga and Zn count as bonded to O within 2.65, 2.35 and 2.5 Å, and to H within 2.45, 2.2 and 2.25. A bond to O is broken or made if it passes that by 0.15 Å on both sides. Coordinates are in Å from the O, the vacant site, the H or the middle of two H.", "film's_making": "The film is modelled by 8 cubic, periodic and stoichiometric cells of 174 atoms, with no surface and no hydrogen of their own. A learned potential cooled each from a melt, at 10 K/ps from 1,900 to 700 K, at no pressure. r²SCAN relaxed the cells to zero pressure, though a cube keeps a shear stress of about 1 GPa, and aged them: it put a vacancy (neutral, and +2) or a proton at each O, or a hydride beside each metal atom, relaxed, undid that and relaxed again, and kept any form that was over 0.04 eV lower with no O–O or metal–metal bond. A wider search can still find lower ones. A sputtered or ALD film isn't made so, and its structure may differ.", "known_errors": "At 34 sites r²SCAN's search was repeated with twice the effort and another seed. Of their 60 forms, 49 kept their energy within 0.05 eV. Seven came out lower, by up to 0.4 eV (about 30% of r²SCAN's gap), and four higher, by up to 0.75. Forms in five compositions were relaxed again in cells eight times as large, in r²SCAN at the lower cutoff and with no new search. Some bare vacancies then gave their electrons to the band, and fell by 0.4 to 1.5 eV (30% of r²SCAN's gap or more), so the small cell can hold forms that a film wouldn't. They were all three neutral ones whose filled level lay within 0.3 eV of the conduction edge, three of 13 from there to 0.7, and seven of nine at +1 within 0.6, but none of 13 deeper forms. With electrons kept at the defect, 39 levels moved by 0.05 eV (root mean square; 4% of that gap), and 81 formation energies by 0.06, but 20 others, in which more than five atoms move over 0.5 Å, by 0.18 (15%). At the same structures, 16 r²SCAN levels differed in VASP by 0.04 eV, and 40 formation energies by 0.07 (root mean squares; 3 and 5% of the gap). From each method's conduction edge, 29 levels lay on average 0.57 eV higher in r²SCAN than in the RPA with G₀W₀'s edge, and 0.40 higher in HSE06 (19 and 14% of G₀W₀'s gap). DD-PBE0's and HISS's differed from the RPA's by 2 and 5% of it (root mean squares), though their gaps are 17% wider. Those tests were made before the hydroxyl was searched at −1. With about twice the starts its energy stayed within 0.05 eV at 17 of 24 sites, fell at six, by up to 0.3 eV (about 25% of r²SCAN's gap), and rose at one, by 0.4. A site then also starts from the whole cell's other minima, which lowered about one in eight, by a median of 0.3 eV and up to 1.2. Others may be missed by as much. In cells eight times as large, 20 forms with two electrons trapped beside one H were relaxed again too. Five of the nine whose filled level lay over r²SCAN's conduction edge or within 0.3 eV of it gave them to the band, but none of 11 deeper ones. With their electrons kept, their levels moved by 0.05 eV (root mean square; 3% of r²SCAN's gap). With the hydroxyl, 13 r²SCAN levels differed in VASP by 0.02 eV (2% of the gap), and 11 lay on average 0.57 eV over the RPA's, HSE06's 0.36 over, DD-PBE0's 0.04 under and HISS's 0.06 over (19, 12, 1 and 2% of G₀W₀'s gap). The correction for images puts its whole charge at the H, which by a model of two point charges lowers its level by about 0.02 eV.", "lab_check": "We found no measured thermodynamic level or formation energy of this defect in an amorphous film, so those and their trends with composition are unchecked. r²SCAN and HSE06 make H a shallow donor in crystalline ZnO, In₂O₃ and β-Ga₂O₃, as H or muonium is observed to be, while DD-PBE0 and HISS put its (+1/−1) level 0.3 eV under β-Ga₂O₃'s conduction edge. In dense amorphous InGaZnO₄ each method makes the lowest H⁺ stabler than the lowest H⁻ up to the conduction edge, in all eight cells, and in HSE06 no neutral atom was stable at any of 58 sites, as measured carriers and muons imply. A hydroxyl beside two trapped electrons, which was searched after that check, is stabler than the cell's lowest H⁺ at the edge in one of them in DD-PBE0 and HISS, and in none in r²SCAN or HSE06. With no bar set, H⁻'s filled level there (at the 50 or so sites where it stood out from the valence band) was on average 27% shallower in HSE06 than a measured state that grows with H but may be OH's, and 3 to 6% deeper in HISS and DD-PBE0. Five of hydrogen's harmonic wavenumbers in crystalline ZnO and In₂O₃ were 5.3% from measured ones in r²SCAN (root mean square, with the stretches' anharmonicity taken out), which just misses our bar of 5%. HSE06's gap of amorphous InGaZnO₄ is 21% under measured ones, and DD-PBE0's and HISS's are 8 to 9% over.", "cell": {"atoms": "In24 Ga36 Zn12 O102", "side_Å": 12.98, "film's_density_g/cm³": 5.81}, "site": "cell 2, site 132, an O that was chosen at random, apart from its cell's others", "cell's_gap_eV": {"r²SCAN": 1.59, "HSE06": 2.67, "DD-PBE0": 3.68, "HISS": 3.64, "HSE06, relaxed": 2.68}, "calculated_static_permittivity_in_the_correction": 12.9, "charges": [{"charge": "+1", "starting_structures": "54, of which 9 went to another place or bonding", "hydrogen_is": "a hydroxyl", "hydrogen": [{"nearest_O_Å": 1.0, "next_O_Å": 1.71, "between_those_O_Å": 2.69, "nearest_O's_metals": "Ga at 1.85 Å (4 O), In at 2.21 Å (6 O)", "Bader_charge_e": 0.63}], "from_the_chosen_site_Å": 2.85, "film's_change": {"furthest_move": "Ga by 1.13 Å", "move_over_0.5_Å": "1 Ga, 1 Zn and 2 O", "bonds_broken": "1 Ga–O and 1 Zn–O", "bonds_made": "2 Ga–O"}, "atoms_within_3.5_Å_xyz": "H 0.00 0.00 0.00; O 0.09 0.82 -0.57; O -0.55 -1.25 1.02; Ga -0.70 0.47 -2.20; O 2.53 -0.22 0.36; In -0.41 2.50 0.77; O 0.59 1.29 2.34; O -2.13 1.24 1.37; O -2.36 -0.18 -1.72; In -1.08 -0.03 2.74; Zn -3.01 -0.08 0.17; Ga 2.28 0.70 1.93; Ga 0.41 -2.63 1.73; O 0.01 -0.81 -3.33; O 1.63 -2.69 -1.42", "H's_wavenumbers_cm⁻¹": [3042, 1283, 883], "formation_energy_eV": {"r²SCAN": -1.63, "HSE06": -1.38, "DD-PBE0": -0.95, "HISS": -1.02, "HSE06, relaxed": -1.34}, "of_which_the_images'_correction_in_r²SCAN_eV": 0.09, "to_add_for_a_free_energy_eV": {"for its H, against 0.05 bar of H₂": {"100 °C": 0.44}}}, {"charge": "0", "searched_without": "any start from the hydroxyl beside trapped electrons, which with one electron may be a form too, and the lowest", "starting_structures": "2, of which 2 gave electrons to the conduction band", "no_form": "r²SCAN found none here, and the hybrids weren't tried."}, {"charge": "−1", "searched_as": "H⁻ on metal", "starting_structures": "45, of which 3 went to another place or bonding and 4 gave electrons to the conduction band", "hydrogen_is": "H on metal", "hydrogen": [{"nearest_O_Å": 2.464, "its_metals": "Ga at 1.78 Å (5 O), In at 1.99 Å (5 O)", "Bader_charge_e": -0.46}], "from_the_chosen_site_Å": 2.36, "film's_change": {"furthest_move": "O by 0.44 Å"}, "atoms_within_3.5_Å_xyz": "H 0.00 0.00 0.00; Ga 1.32 -0.82 -0.86; In -0.88 -1.38 1.13; O 0.12 -0.46 -2.42; O 0.29 -2.45 -0.30; O 2.22 -0.74 0.88; O -0.01 -0.10 2.58; Ga 1.68 0.57 2.11; O -2.34 -1.48 -0.62; O 0.42 2.40 -1.48; O 1.83 2.08 0.94; Ga -1.54 -1.30 -2.27; O 2.58 0.62 -1.59; O -1.11 2.71 1.29; Ga 0.17 1.34 -2.95; Ga 2.25 2.37 -0.96", "H's_wavenumbers_cm⁻¹": [1201, 1133, 880], "highest_filled_Kohn–Sham_level_with_over_8%_on_H,_where_near_or_over_the_valence_edge_eV": {"r²SCAN": -1.19, "HSE06": -2.03, "DD-PBE0": -3.0, "HISS": -2.8, "HSE06, relaxed": -2.09}, "formation_energy_eV": {"r²SCAN": 1.35, "HSE06": 1.24, "DD-PBE0": 0.82, "HISS": 0.96, "HSE06, relaxed": 1.2}, "of_which_the_images'_correction_in_r²SCAN_eV": 0.11, "to_add_for_a_free_energy_eV": {"for its H, against 0.05 bar of H₂": {"100 °C": 0.32, "250 °C": 0.44}}}, {"charge": "−1", "searched_as": "a hydroxyl beside two trapped electrons", "starting_structures": "95, of which 35 gave electrons to the conduction band, 7 went to another place or bonding and 2 trapped their charge elsewhere in the film, but the structure given came from a search of the whole cell, whose runs are in that one's record", "hydrogen_is": "a hydroxyl", "hydrogen": [{"nearest_O_Å": 1.043, "next_O_Å": 1.41, "between_those_O_Å": 2.43, "nearest_O's_metals": "Ga at 1.83 Å (4 O), In at 2.15 Å (6 O)", "Bader_charge_e": 0.65}], "trapped_electrons": {"of_the_highest_filled_level": "In with 3 O has 19% (and gains 0.60 e), In with 4 O has 13% (and gains 0.48 e)", "closest_of_those_metals": "In–In at 2.70 Å, against 3.21 in the perfect film"}, "from_the_chosen_site_Å": 3.49, "film's_change": {"furthest_move": "O by 1.54 Å", "move_over_0.5_Å": "3 O and 2 In", "bonds_broken": "4 In–O and 1 Ga–O", "bonds_made": "1 In–O, 2 Ga–O and 1 Zn–O"}, "atoms_within_3.5_Å_xyz": "H 0.00 0.00 0.00; O -0.96 0.35 -0.19; O 1.23 -0.40 0.56; Ga -1.60 -0.08 -1.85; Ga 0.81 -0.54 2.29; In -1.15 1.94 1.25; Ga 2.74 -0.09 -0.38; O 1.90 -0.03 -2.10; O -0.70 -1.69 2.19; O -0.29 0.81 2.93; In 1.11 -1.99 -2.31; O 0.65 3.05 1.11; O -0.82 -1.38 -2.90; O -1.14 1.47 -2.77", "H's_wavenumbers_cm⁻¹": [2249, 1372, 996], "trapped_electrons'_Kohn–Sham_level_eV": {"r²SCAN": -0.5, "HSE06": -1.16, "DD-PBE0": -2.06, "HISS": -1.7}, "formation_energy_eV": {"r²SCAN": 0.25, "HSE06": -0.07, "DD-PBE0": -0.5, "HISS": -0.36}, "of_which_the_images'_correction_in_r²SCAN_eV": 0.08, "to_add_for_a_free_energy_eV": {"for its H, against 0.05 bar of H₂": {"100 °C": 0.4}}}], "level_(+1/−1)_from_the_conduction_edge_eV": {"r²SCAN": 0.94, "HSE06": 0.65, "DD-PBE0": 0.23, "HISS": 0.33}, "that_level_with_each_form_at_−1_eV": {"searched as H⁻ on metal": {"r²SCAN": 1.49, "HSE06": 1.31, "DD-PBE0": 0.89, "HISS": 0.99, "HSE06, relaxed": 1.27}, "searched as a hydroxyl beside two trapped electrons": {"r²SCAN": 0.94, "HSE06": 0.65, "DD-PBE0": 0.23, "HISS": 0.33}}, "stable_charge_at_the_conduction_edge,_before_any_hop": {"r²SCAN": "+1", "HSE06": "+1", "DD-PBE0": "+1", "HISS": "+1"}, "those_methods_agree_on_it": true, "notes": ["At charge +1, the film doesn't go back once the defect is undone, but in r²SCAN stays 0.16 eV over where it began.", "In the second form at −1, relaxing in HSE06 led to another structure, with a move of 0.5 Å, so that has no value."], "note_on_the_runs": "A run of rough relaxations has up to four, with the time of all and the steps of the longest.", "run_times": ["rough r²SCAN relaxations of a search, in our DFT code, 57 runs (174 to 175 atoms): 63 to 2,882 s each on 4 vCPUs (AMD EPYC, Intel Xeon).", "relaxations with a learned potential, and not DFT, 2 runs (175 atoms): 6 to 7 s each on one shared H100.", "r²SCAN relaxation and single point, in our DFT code, 5 runs (174 to 175 atoms): 270 to 801 s each on 8 vCPUs (AMD EPYC, Intel Xeon).", "single points in HSE06, DD-PBE0, HISS, with the search for lower states, in our DFT code, 4 runs (174 to 175 atoms): 671 to 1,868 s each on 16 vCPUs (AMD EPYC, Intel Xeon).", "HSE06 relaxation and single point, in our DFT code (175 atoms): 32 s on one H100.", "r²SCAN force constants by finite differences, in our DFT code, 3 runs (175 atoms): 194 to 1,257 s each on 8 vCPUs (Intel Xeon).", "HSE06 relaxation and single point, in our DFT code, 3 runs (174 to 175 atoms): 759 to 1,232 s each on 16 vCPUs (Intel Xeon).", "the molecule H₂ in each method, in our DFT code (2 atoms): 59 s on one H200.", "single points in r²SCAN, HSE06, DD-PBE0, HISS, with the search for lower states, in our DFT code (174 atoms): 2,889 s on 32 vCPUs (AMD EPYC).", "single points in HSE06, with the search for lower states, in our DFT code (174 atoms): 39 s on one H100."]}